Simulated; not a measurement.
{"fragment": "Al(hfac)(CH3)", "formula": "AlC6H4O2F6", "abbreviations": {"hfac": "hexafluoroacetylacetonate, C5HO2F6"}, "face": "θ-CuAl₂(001)", "about": "Part of a network of reactions for the thermal atomic layer deposition of CuAl2 on itself. The slab was cut from the crystal at rev-vdW-DF2's lattice (a = 6.044, c = 4.870 Å), and is 7.1 Å thick, with its lowest 55% of atoms held and Al outermost. In rev-vdW-DF2 it had the lowest surface energy of 29 endings of 9 low-index faces that aren't polar, each in its smallest cell, at chemical potentials midway between those of the film's equilibria with its two neighbouring solids. In rev-vdW-DF2's tests of this slab with Cl, CO and an adatom, a finer k-mesh than the energies' moved an energy of adsorption by up to 0.07 eV (5.8%), a wider cell (where the site was the same) by 0.02 eV (1.8%), and more held layers by 0.10 eV (8.0%), where the percentages are of those energies' mean size. The film is taken to be this form of the crystal, though it may grow in another, or be amorphous.", "method": "Plane-wave PAW DFT. rev-vdW-DF2 made the structures and vibrations, from starts that learned potentials proposed, and r²SCAN+rVV10, optB88-vdW and RPBE are single points on those structures. optB88-vdW is close kin to rev-vdW-DF2, so their agreement shows little, and RPBE has no dispersion, so it binds large fragments too weakly. A star marks what is adsorbed. Each fragment is alone in its cell on a clean face, where a film that grows is crowded and rough. Energies are electronic, with no zero-point energy unless they say so. The slab is Al80Cu30, with its lowest 60 atoms held, in a cell of 1.83 nm² by 25 Å, with a dipole correction. Its k-mesh is 2×2 shifted for structures and 3×3 for energies, which are extrapolated from a Gaussian smearing of 0.2 eV. Each energy had a search for lower electronic states. rev-vdW-DF2's also tested for a magnet, and the other methods have spin only where it found one. Free molecules and solids were relaxed in rev-vdW-DF2 too, in cells and meshes of their own, and each method has one cutoff for them and the slab. Atoms count as bonded within 1.22 times the sum of their covalent radii plus 0.1 Å, and hollows of different stacking aren't told apart. Wavenumbers are with the slab held still, so by the reduced mass the stretch of a bond to one of its atoms is too low, by up to about half where that atom is much the lighter.", "search": "The learned potential PET-MAD relaxed 112 starts, which were made by docking it at random sites. It then tried 96 changes to the lowest. Another learned potential relaxed 144 more starts. DFT relaxed 4 of the proposed structures.", "known_errors": ["Against 9 binding energies of H, O and small molecules on Ru, Rh and Ir, derived from measurements, the mean absolute error was 0.33 eV (29% of the mean size) in rev-vdW-DF2, 0.49 (43%) in r²SCAN+rVV10, 0.33 (29%) in optB88-vdW and 0.29 (25%) in RPBE. In rev-vdW-DF2, all of them were too strong. RPBE's error is mostly that of NH₃ and two alkanes, which it binds too weakly or not at all. In rev-vdW-DF2, 7 differences between them of over 0.2 eV (0.61 on average) were 25% off, and 100% had the right sign. So rev-vdW-DF2 missed our pass mark (0.2 eV and 25%, with differences under 50% off and 85% right in sign). Trends between faces are barely tested. No measured case had a halogen, a precursor or a large ligand, or was on Mo or a compound.", "In all 26 whole reactions that were checked against tabulated enthalpies (of metal halides, carbonyls and RuO₄), all four methods put the way from the gaseous precursor to the film too far uphill, by a mean 1.6 to 1.9 eV a molecule (47% to 57% of the mean size). Their spread doesn't show this error, and how it's shared among the steps is unknown.", "A random 75 early fragments were searched again, about three times as hard and from another seed. In rev-vdW-DF2 that found a state over 0.1 eV lower (3% of a mean formation energy) in 6 of them, by at most 0.8 eV. The larger ones among them had had about 50 to 65 starts on PET-MAD, where later ones have 112."], "first_starts_that_became_something_else_on_PET-MAD": {"Al(CF2C(O)CHC(CF3)O)(CH3)* + F*": 29, "Al(CF2C(O)CHC(CF3)O)(CH3)F*": 6, "Al(CF3C(O)CHC(CF)O)(CH3)F* + F*": 4, "Al(CF2C(O)CHC(CF2)O)(CH3)F* + F*": 2, "others": 11}, "formation_energy_eV": {"reaction": "Al(solid) + 6 CH4(g) + 2 H2O(g) + 6 HF(g) → Al(hfac)(CH3)* + 15 H2(g)", "rev-vdW-DF2": 6.22, "r²SCAN+rVV10": 6.88, "optB88-vdW": 5.49, "RPBE": 9.68, "range": "4.19 eV, 59% of their mean size (1.39 eV without RPBE)", "signs": "agree"}, "in_rev-vdW-DF2": {"bonded": "O to 1 Al (×2); C to 1 Al (×2)", "bonds_to_the_slab_Å": {"O6–Al(s)": [1.86], "C7–Al(s)": [2.1], "C10–Al(s)": [2.11], "O11–Al(s)": [1.86]}, "own_bonds_Å": {"Al1–C2": 1.94, "Al1–O6": 1.87, "Al1–C7": 2.47, "O6–C7": 1.53, "Al1–C8": 2.0, "C7–C8": 1.53, "Al1–C10": 2.47, "C8–C10": 1.53, "Al1–O11": 1.88, "C10–O11": 1.53, "C10–C12": 1.52, "C12–F13": 1.37, "C12–F14": 1.37, "C12–F15": 1.36, "C7–C16": 1.52, "C16–F17": 1.36, "C16–F18": 1.36, "C16–F19": 1.37}, "bader_charge_e": -2.46, "bader_charges_e": {"Al1": 2.34, "C2": -0.74, "O6": -1.38, "C7": -0.17, "C8": -0.52, "C10": -0.16, "O11": -1.39, "C12": 1.68, "F13": -0.63, "F14": -0.66, "F15": -0.64, "C16": 1.67, "F17": -0.64, "F18": -0.63, "F19": -0.66}, "work_function_eV": {"clean": 4.06, "with_it": 4.42}, "largest_move_of_a_slab_atom_Å": 0.5, "poses_and_their_eV_above_it_on_the_structures_mesh": [["Al to 3 Al; O to 1 Al (×2); C to 1 Al", -0.02], ["O to 1 Al (×2); C to 1 Al (×2)", 0.0], ["O to 1 Al (×2); C to 1 Al (×2)", 0.12]], "structure_Å": "Al1 0.00 0.00 3.17; C2 0.99 -1.28 4.25; H3 1.61 -1.93 3.61; H4 1.66 -0.77 4.96; H5 0.31 -1.93 4.82; O6 0.92 1.15 2.01; C7 -0.09 2.28 2.22; C8 -1.21 1.59 3.00; H9 -1.69 2.24 3.75; C10 -2.18 0.70 2.24; O11 -1.37 -0.59 2.03; C12 -3.30 0.31 3.19; F13 -2.87 -0.10 4.42; F14 -4.07 -0.73 2.74; F15 -4.14 1.36 3.40; C16 0.60 3.27 3.14; F17 -0.20 4.34 3.37; F18 0.93 2.75 4.36; F19 1.78 3.76 2.64; Al(s) 1.42 0.98 0.22; Al(s) -0.62 3.10 0.35; Al(s) -2.89 1.17 0.32; Al(s) -1.01 -1.18 0.30"}, "run_times": ["a search for a fragment's poses with the learned potential PET-MAD (129 atoms): 1,142 s on 16 vCPUs (AMD EPYC).", "relaxations with a learned potential, and not DFT (129 atoms): 41 s on one shared H100.", "rev-vdW-DF2 relaxation of a slab, 5 runs (110 to 129 atoms): 31 to 268 s each on 16 vCPUs (AMD EPYC).", "rev-vdW-DF2 single point on a slab, with a search for lower electronic states, 4 runs (110 to 129 atoms): 31 to 261 s each on 16 vCPUs (AMD EPYC).", "r²SCAN+rVV10 single point on a slab, with a search for lower electronic states, 2 runs (110 to 129 atoms): 165 to 256 s each on 16 vCPUs (AMD EPYC).", "optB88-vdW single point on a slab, with a search for lower electronic states, 2 runs (110 to 129 atoms): 66 to 105 s each on 16 vCPUs (AMD EPYC).", "RPBE single point on a slab, with a search for lower electronic states, 2 runs (110 to 129 atoms): 41 to 66 s each on 16 vCPUs (AMD EPYC).", "rev-vdW-DF2 force constants of an adsorbate by finite differences in the DFT code, 4 runs (129 atoms): 578 to 948 s each on 16 vCPUs (AMD EPYC)."]}